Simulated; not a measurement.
{"formula": "Fe3Pd12Ga", "space_group": "P4/mmm", "property": "plasma frequency and Fermi velocity", "method": {"name": "r²SCAN", "program": "The DFT code and BoltzTraP2 26.3.1", "known_error": "In our tests on 28 metals, its plasma frequencies missed the measured ones by 13% in the median and were mostly too high, most of all in the magnets Fe and FeSn, at 1.7 and 2.6 times the measured."}, "notes": ["BoltzTraP2 interpolated the bands from 3876 irreducible k-points. The sums over the Fermi surface are at 300 K, without spin–orbit coupling. The plasma frequency is Drude's, unscreened. All electrons are taken to have one mean free path λ, which isn't calculated. Correlations that make electrons heavier are left out.", "These are the figures of the magnetic order that is given, and can change much with that order.", "The remaining notes are on the crystal's structure and ground state.", "r²SCAN puts the magnetic metals Cr, Fe and Co too low in energy beside many of their compounds, so one that has been made can seem unstable, most of all where that element is among its competing phases.", "r²SCAN can give a metal moments that are too large, or that the real one lacks, and can choose the wrong order."], "caution": "The crystal's structure or ground state is in some doubt; see the notes after the results.", "structure": {"cell": {"a": 3.87, "c": 15.436}, "sites": [["Fe", "1a", 0, 0, 0], ["Fe", "2g", 0, 0, 0.2511], ["Pd", "1c", 0.5, 0.5, 0], ["Pd", "1d", 0.5, 0.5, 0.5], ["Pd", "2h", 0.5, 0.5, 0.2483], ["Pd", "4i", 0, 0.5, 0.1241], ["Pd", "4i", 0, 0.5, 0.3729], ["Ga", "1b", 0, 0, 0.5]], "relaxed_in": "r²SCAN", "starting_structure": "a calculated one from the Alexandria database"}, "values": {"plasma_frequency_eV": 3.9, "rms_fermi_velocity_1e5_m_per_s": 4.1, "resistivity_times_mean_free_path_1e-16_ohm_m2": 17.1, "lowest_plasma_frequency_eV": 3.7, "highest_plasma_frequency_eV": 3.99, "resistivity_times_mean_free_path_along_best_axis_1e-16_ohm_m2": 15.9, "resistivity_times_mean_free_path_along_worst_axis_1e-16_ohm_m2": 20.1, "spin_polarisation_of_current_percent": 46}, "ground_state": {"method": "r²SCAN", "program": "dft", "energy_above_hull_meV_per_atom": 18, "magnetic_order": "ferromagnetic", "kind_of_order_is_decided_in_this_method": false}, "notes_on_the_results": {"notes": ["The plasma frequency is 3.99 eV in the ab plane and 3.70 along c, with a root mean square of 3.90.", "The resistivity times λ is 15.9 × 10⁻¹⁶ Ω m² in the ab plane and 20.1 along c, with a harmonic mean of 17.1.", "The mean plasma frequency is 3.33 eV for the majority spin and 2.02 eV for the minority spin, which add in squares. In these sums the two spins have 0.13 and 0.37 states per eV and atom, with root-mean-square velocities of 6.91 and 2.47 × 10⁵ m/s. With one relaxation time, the current's spin polarisation is 46%, in favour of the majority spin.", "The remaining notes are on the crystal's structure and ground state.", "The magnetic order is undecided, since the lowest states are too close to rank with confidence."]}, "run_times": {"this_property": ["r²SCAN single point with band energies, 37 runs (16 atoms, 1,152 k-points, spin-polarised): from 55 s to 4.2 min (both of those: bands at 259 k-points) on 16 vCPUs, summing to 84 min.", "BoltzTraP2, band interpolation and Boltzmann transport, 5 runs (16 atoms): from 11 s (28 bands, 44 irreducible k-points) to 31 s (30 bands, 1,467 irreducible k-points) on 4 vCPUs (Intel Xeon), summing to 95 s.", "BoltzTraP2, band interpolation and Boltzmann transport (16 atoms, 30 bands, 3,876 irreducible k-points): 91 s on 32 vCPUs (AMD EPYC).", "Together these used 23 vCPU-hours."]}}